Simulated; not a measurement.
{"formula": "Ca2ZnSi2O7", "space_group": "P-42_1m", "property": "orbital make-up of the electronic states", "method": {"name": "r²SCAN, with Löwdin's projections of the states", "program": "our DFT code", "known_error": "In our tests on 61 crystals, our DFT code and VASP agreed within 0.05 eV on a centre and 1 point on a share nine times in ten, but another choice of orbitals often changes a share by 10 to 60% of itself, and typically moves a centre by 0.1 eV, or by 0.3 for an early metal's d and 0.7 for a metal's p."}, "notes": ["Our DFT code projects the states on free atoms' orbitals, made orthogonal by Löwdin's method, and our own script averages over energy, so counts and shares are approximate.", "A shell's centre is the mean energy of the middle 80% of its filled states, over all its element's atoms, and its marks are the means around their 10% and 90% points. Its count includes its share of the bonds, so a formally empty shell has one too.", "What a shell has below the lowest energy that is counted, as in the 2s bands of N, O and F, is left out, so its count can be short.", "In our tests against measurement (in arXiv:1505.05245 and arXiv:2007.11150), r²SCAN put the d states of Zn and Cd 1.6 to 3.2 eV too high.", "Energies are from the valence-band top, and states are counted down to −12 eV, or −17 for Zn 3d. A shell may have gaps between its marks, so its centre is a mean and needn't be a level. Weight in a distant band can pull a mark far out, and the centre too.", "The shares of the highest filled and the lowest empty state are means over any states that are degenerate with them. Those within 0.3 eV can differ, since a flatter band nearby can outweigh that state.", "The empty d shell of Ca is projected on for the shares, and not for the counts.", "The d shell of Ca is wide enough to take in part of the neighbours' states, so its weight in the filled states can be too high.", "The remaining notes are on the crystal's structure and ground state.", "The gap in r²SCAN is typically 20 to 30% too narrow, by our tests."], "caution": "Some of these results are doubtful; see the notes after them.", "structure": {"cell": {"a": 7.81, "c": 4.991}, "sites": [["Ca", "4e", 0.1679, 0.6679, 0.4964], ["Zn", "2a", 0, 0, 0], ["Si", "4e", 0.359, 0.859, 0.066], ["O", "2c", 0, 0.5, 0.8167], ["O", "4e", 0.3585, 0.8585, 0.7459], ["O", "8f", 0.0824, 0.1852, 0.7797]], "relaxed_in": "r²SCAN", "starting_structure": "a measured one from the Crystallography Open Database"}, "values": {"filled_shells": {"Zn 3d": {"electrons_per_atom": 9.9, "centre_eV": -3.46, "lower_mark_eV": -4.8, "upper_mark_eV": -0.9}, "Si 3p": {"electrons_per_atom": 0.9, "centre_eV": -3.97, "lower_mark_eV": -6.3, "upper_mark_eV": -1.7}, "O 2p": {"electrons_per_atom": 5.3, "centre_eV": -2.44, "lower_mark_eV": -5.3, "upper_mark_eV": -0.6}}, "shares_within_0.3_eV_of_the_valence_band_top_percent": {"O 2p": 80, "Zn 3d": 17, "Ca 3d": 2, "the rest": 2}, "shares_within_0.3_eV_of_the_conduction_band_bottom_percent": {"Ca 3d": 9, "O 2p": 7, "Si 3p": 1, "the rest": 84}, "shares_of_the_highest_filled_state_percent": {"O 2p": 83, "Zn 3d": 14, "Ca 3d": 1, "the rest": 2}, "shares_of_the_lowest_empty_state_percent": {"Ca 3d": 7, "O 2p": 4, "Si 3p": 1, "the rest": 87}}, "ground_state": {"method": "r²SCAN", "program": "our DFT code", "energy_above_hull_meV_per_atom": 8, "magnetic_order": "none"}, "notes_on_the_results": {"notes": ["The rest of the states lies in shells that aren't named, such as most elements' outer s, or in no orbital, as between the atoms. At the conduction-band bottom it is so large that the named shells are a poor description. Most metals' empty p shells aren't projected on, so their neighbours' counts and shares take in part of that weight."]}, "run_times": {"this_property": ["Our DFT code, r²SCAN single point with density of states, 2 runs (24 atoms, 80 k-points, 539-point k-mesh for the density of states): 22 to 51 s each on 16 vCPUs (AMD EPYC).", "Of these, the runs added for the analysis of the shells used 5.9 vCPU-minutes.", "Of these, the runs added for the analysis of the band edges used 14 vCPU-minutes."]}}